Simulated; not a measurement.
{"formula": "Li2AgIn", "space_group": "F-43m", "property": "phonon-limited electrical resistivity", "method": {"name": "Harmonic phonons and their coupling to the electrons by linear response in r²SCAN, without spin–orbit coupling, and then the Boltzmann equation, whose result our own script scales to the converged plasma energy", "program": "dft", "known_error": "In our tests it gave 0.35 to 1.6 times the measured resistivities of 37 compounds, and typically 0.85 times."}, "notes": ["The mesh of phonons stands for a supercell 14 Å wide. The electrons' smearing of 0.4 eV, with which the phonons were calculated, can hide a weak charge-density wave. For the sums over the Fermi surface, the phonons and their coupling were interpolated onto a much denser mesh.", "The wire is a square one along an edge of the cubic cell, whose walls scatter every electron diffusely. Wires in other directions may differ: in our two tests on cubic metals, they gave up to 7% more in NiAl, and about twice as much in ReO₃.", "In our tests on 20 superconductors, λ in r²SCAN was typically 1.5 times the value inferred from experiment."], "caution": "Some of these results are doubtful; see the notes after them.", "values": {"resistivity_300K_microohm_cm": 8.0, "resistivity_rise_300K_percent_per_K": 0.37, "resistivity_77K_microohm_cm": 1.4, "resistivity_of_8nm_wire_along_best_of_three_axes_300K_microohm_cm": 20, "current_weighted_mean_free_path_300K_nm": 13, "drude_lifetime_300K_fs": 11, "electronic_thermal_conductivity_by_wiedemann_franz_300K_W_per_m_K": 92, "plasma_energy_eV": 7.5, "root_mean_square_fermi_speed_1e6_m_per_s": 1.11, "states_of_both_spins_at_fermi_level_per_eV_per_atom": 0.31, "electron_phonon_coupling_lambda": 0.41, "transport_electron_phonon_coupling": 0.4, "phonon_energy_below_which_half_of_the_transport_coupling_lies_meV": 13, "phonon_energy_below_which_half_of_the_resistivity_at_77K_lies_meV": 7.7}, "structure": {"cell": {"a": 6.543}, "sites": [["Li", "4a", 0, 0, 0], ["Li", "4c", 0.25, 0.25, 0.25], ["Ag", "4b", 0.5, 0.5, 0.5], ["In", "4d", 0.75, 0.75, 0.75]], "relaxed_in": "r²SCAN", "starting_structure": "a measured one from the Crystallography Open Database"}, "ground_state": {"method": "r²SCAN", "program": "dft", "energy_above_hull_meV_per_atom": 0, "magnetic_order": "none"}, "notes_on_the_results": {"notes": ["In μΩ cm, the resistivity is 1207 times the transport coupling, λ_tr, over the square of the plasma energy in eV, times 0.95 for how fully 300 K excites the phonons, and times 0.99 for the rest: the current favours the states that scatter least, and the bands change within kT of the Fermi level. The rise with temperature and the value at 77 K are by Ziman's formula, which at 77 K lay 10 to 80% above the full Boltzmann equation in our tests.", "The mean free path isn't scaled to the converged plasma energy, and its convergence with the mesh for the Fermi surface wasn't checked. With an eighth of the points on the mesh for the Fermi surface, the resistivity comes out within 1%, and the wire's differs by under 1%. The full mesh's density of states is within 3% of the converged one. The phonons' own mesh wasn't refined. The phonons were calculated directly at none of the wavevectors that would double the primitive cell, so an instability there could be missed."]}, "run_times": {"this_property": ["r²SCAN single point (4 atoms, 5×5×5 k-mesh): 2 s on 4 vCPUs (AMD EPYC 9R45).", "r²SCAN relaxation, 2 runs (4 atoms, 4 steps): 9 s (8×8×8 k-mesh) and 23 s (15×15×15 k-mesh) on 4 vCPUs.", "r²SCAN DFPT electron–phonon coupling with its ground state, Boltzmann resistivity and Eliashberg equations (4 atoms, 9×9×9 k-mesh, 3×3×3 q-mesh, 26×26×26 fine k- and q-mesh): 7.2 min on 16 vCPUs (Intel Xeon).", "Together these used 2.0 vCPU-hours."]}}